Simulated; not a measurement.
{"formula": "HfZnAl", "space_group": "P6_3/mmc", "property": "plasma frequency and Fermi velocity", "method": {"name": "r²SCAN", "program": "The DFT code and BoltzTraP2 26.3.1", "known_error": "In our tests on 28 metals, its plasma frequencies missed the measured ones by 13% in the median and were mostly too high, most of all in the magnets Fe and FeSn, at 1.7 and 2.6 times the measured."}, "notes": ["BoltzTraP2 interpolated the bands from 1001 irreducible k-points. The sums over the Fermi surface are at 300 K, without spin–orbit coupling. The plasma frequency is Drude's, unscreened. All electrons are taken to have one mean free path λ, which isn't calculated. Correlations that make electrons heavier are left out."], "caution": "The crystal's structure or ground state is in some doubt; see the notes after the results.", "structure": {"cell": {"a": 4.319, "c": 6.273}, "sites": [["Hf", "2a", 0, 0, 0], ["Zn", "2c", "1/3", "2/3", 0.25], ["Al", "2d", "1/3", "2/3", 0.75]], "relaxed_in": "r²SCAN", "starting_structure": "a calculated one from the Open Quantum Materials Database"}, "values": {"plasma_frequency_eV": 4.47, "rms_fermi_velocity_1e5_m_per_s": 6.66, "resistivity_times_mean_free_path_1e-16_ohm_m2": 17.1, "lowest_plasma_frequency_eV": 3.26, "highest_plasma_frequency_eV": 6.21, "resistivity_times_mean_free_path_along_best_axis_1e-16_ohm_m2": 9.95, "resistivity_times_mean_free_path_along_worst_axis_1e-16_ohm_m2": 26.8}, "ground_state": {"method": "r²SCAN", "program": "dft", "energy_above_hull_meV_per_atom": 23, "magnetic_order": "none"}, "notes_on_the_results": {"notes": ["The plasma frequency is 3.26 eV in the ab plane and 6.21 along c, with a root mean square of 4.47. On their own k-mesh, these sums have 0.29 states per eV and atom at the Fermi level.", "The resistivity times λ is 26.8 × 10⁻¹⁶ Ω m² in the ab plane and 9.95 along c, with a harmonic mean of 17.1.", "The remaining notes are on the crystal's structure and ground state.", "The crystal's relaxation began in space group Pnma with 12 atoms in the primitive cell, and ended within 0.03 Å of the higher symmetry of space group P6_3/mmc.", "The crystal lies 23 meV per atom above another structure of this formula, one from the Materials Project in space group Imma."]}, "run_times": {"this_property": ["r²SCAN single point with band energies, 5 runs (6 atoms, 567 k-points): from 11 s (bands at 162 k-points) to 24 s (bands at 320 k-points) on 4 vCPUs (Intel Xeon), summing to 91 s.", "r²SCAN single point with band energies, 2 runs (6 atoms, 567 k-points): 5 s (bands at 384 k-points) and 8 s (bands at 1,001 k-points) on 16 vCPUs (AMD EPYC).", "BoltzTraP2, band interpolation and Boltzmann transport, 4 runs (6 atoms): from 6 s (5 bands, 384 irreducible k-points) to 17 s (6 bands, 1,001 irreducible k-points) on 4 vCPUs (AMD EPYC), summing to 42 s.", "Together these used 12 vCPU-minutes."]}}